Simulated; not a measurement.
{"formula": "MnNiCuGa", "space_group": "F-43m", "property": "optical response and colour of a metal", "method": {"name": "r²SCAN", "program": "dft", "known_error": "In our tests on 21 metals, its reflectance near 633 nm missed the measured one by 4 percentage points in the median, but by 19 to 28 in copper, TiN and AuAl₂, and in an earlier test by 38 in VN."}, "notes": ["The spectrum is that of independent particles, without local fields or spin–orbit coupling. The free electrons' damping isn't calculated, but taken as 0.1 eV. The transitions between bands are smeared by 0.1 eV, and their lifetimes, which would smooth peaks and dips, are left out.", "A reflectance is a flat surface's at normal incidence, and the colour is that of its mirror reflection in daylight. They and ε are means over polarisations. The film is free-standing and has that mean ε, and the sunlight is AM1.5G. The sphere is far smaller than the wavelength, and a value for a range is a mean over photon energy. The dip is the lowest clear local minimum from 390 to 750 nm, and its place is only rough.", "r²SCAN puts the filled d bands of Cu too high, so any transitions from them begin too low, in a true metal by some tenths of an eV. These are the figures of the magnetic order that is given, and can change much with that order. The plasma energy and colour can be far off if the moments are false.", "The lowest plasmon is taken as the first energy at which ε₁ rises through zero with an ε₂ under 2, or under 5 if that zero is sharp. The strongest peak of energy loss can lie far higher. Over 8 eV ε₁ often grazes zero, so the plasmon can be many eV wide, and another zero could have counted. Its energy hasn't been tested against measurement.", "The remaining notes are on the crystal's structure and ground state.", "r²SCAN can give a metal moments that are too large, or that the real one lacks, and can choose the wrong order."], "structure": {"cell": {"a": 5.827}, "sites": [["Mn", "4a", 0, 0, 0], ["Ni", "4b", 0.5, 0.5, 0.5], ["Cu", "4c", 0.25, 0.25, 0.25], ["Ga", "4d", 0.75, 0.75, 0.75]], "relaxed_in": "r²SCAN", "starting_structure": "a calculated one from the Open Quantum Materials Database"}, "values": {"unscreened_plasma_energy_of_free_electrons_eV": 6.38, "lowest_plasmon_eV": 14.89, "interband_onset_eV": null, "reflectance_percent": {"450 nm": 42, "550 nm": 42, "633 nm": 48, "650 nm": 51}, "permittivity_at_633_nm": {"ε1": -2.3, "ε2": 11}, "dip_in_reflectance": {"wavelength_nm": 440, "reflectance_percent": 41}, "interband_ε2": {"0.5 eV": 20, "0.75 eV": 8.8, "1 eV": 9.0, "1.25 eV": 9.6, "1.5 eV": 14, "2 eV": 10, "3 eV": 12, "5 eV": 7.9}, "plasmonic_quality_−ε1/ε2_at_633_nm": 0.21, "colour_CIELAB": {"L*": 71, "a*": 3, "b*": 1, "C*": 3}, "sunlight_absorbed_by_an_opaque_piece_percent": 41, "daylight_through_a_10_nm_film_percent": 37, "absorption_of_a_small_sphere_in_water_um2_per_um3": {"400 to 700 nm": 19, "700 to 1350 nm": 8.0}, "mean_interband_ε2_from_800_to_2500_nm": 11}, "ground_state": {"method": "r²SCAN", "program": "dft", "energy_above_hull_meV_per_atom": 93, "magnetic_order": "ferromagnetic"}, "notes_on_the_results": {"notes": ["The mean ε₁ first rises through zero at 2.09 eV, but with an ε₂ of 10 that is too damped to count as a plasmon. The lowest zero that is sharp, or has little loss, is the plasmon at 14.89 eV.", "Up to 8 eV, the mean ε₂ of the transitions between bands has local peaks of 16 at 1.6 eV, 13 at 3.1 eV and 9.7 at 5.4 eV. It is already over 1 at 0.3 eV, the lowest energy that is looked at, so no onset is given. A clear window, in which it stays under 1 just above the plasmon, is looked for only where the plasmon lies under 5 eV.", "Between 0.5 and 5 eV, a small sphere of it in water absorbs with its most prominent peak at 4.64 eV, where its cross-section for each volume is 58 μm² per μm³ and ε is −0.16 + 7.0i. The sphere's plasmon needs ε₁ near −3.5 and a small ε₂."]}, "run_times": {"this_property": ["r²SCAN single point with independent-particle optics (4 atoms, 16×16×16 k-mesh, 63 bands, k·p interpolation between the k-points, spin-polarised): 2.5 min on 4 vCPUs (Intel Xeon)."]}}